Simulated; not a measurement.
{"property": "how strain changes a point defect's energies", "host": "rock-salt TiC", "formula": "TiC", "defect": "Mg on a site of Ti", "symbol": "Mg_Ti", "method": "Plane-wave PAW DFT in our DFT code, in a supercell of 128 sites with 6×6×6 k-points, Methfessel–Paxton smearing of 0.2 eV and the defect's own symmetry, at 0 K and without vibrations, dispersion or spin–orbit coupling. It started on that site and was rattled and relaxed, and no other site was searched. PBEsol relaxed the atoms to 0.005 eV/Å without strain, and to 0.01 at each strain of the series. r²SCAN and RPBE each moved the atoms again, without strain. Each method has its own lattice and elastic constants, and its cutoff's middle is 390 eV in PBEsol, 450 eV in r²SCAN and 390 eV in RPBE. Each relaxed cell was searched for lower electronic states of that symmetry. A strained one starts from the unstrained structure and magnetic order, so another form may come lower under strain. Dipoles come from the stress less the perfect supercell's, averaged over the defect's own symmetry.", "known_error": "On about 4×4×4 k-points the main method (PBEsol, or RPBE in Fe, Co and Ni) missed 63 measured volumes of solutes and vacancies in elemental metals by just over 25% of their mean size on average, with every clear sign right, which narrowly fails a mark that was set beforehand. It was worst in iron and for both vacancies that were checked, whose contractions came out about twice the measured ones. No compound was checked. The series' departures from straight lines depend on the k-mesh, and are unsure.", "definitions": "Strain and stress are positive in tension. The conventional cell's a lies along x and its b in the plane of x and y, and tensors are listed as xx, yy, zz, yz, xz and xy. The elastic dipole is minus the formation energy's slope in the strain, with the atoms' chemical potentials fixed. The relaxation volume is that energy's slope in the pressure, where 1 Å³ is 6.24 meV/GPa. It's the crystal's change of volume at a fixed number of sites. An atom's listed neighbours are only its nearest, and may leave out bonds that are over about a tenth longer. Under biaxial strain the crystal is a film on the named plane with a free face, and under uniaxial stress a bar along the named direction with free sides, both by linear elasticity.", "notes": [], "host_crystal": {"space_group": "Fm-3m", "a_b_c_Å": {"PBEsol": [4.293, 4.293, 4.293], "r²SCAN": [4.327, 4.327, 4.327], "RPBE": [4.359, 4.359, 4.359]}, "volume_per_atom_Å3": {"PBEsol": 9.89, "r²SCAN": 10.13, "RPBE": 10.36}, "bulk_modulus_GPa": {"PBEsol": 268, "r²SCAN": 263, "RPBE": 238}, "elastic_constants_in_PBEsol_GPa": {"C11": 556, "C12": 124, "C44": 173}}, "structure_in_PBEsol": {"point_group_within_0.04_Å": "m-3m", "in_words": "One Mg has 6 C at 2.22 Å, and lies on a site of Ti, which in the perfect crystal has 6 neighbours at a mean 2.15 Å.", "nearest_atoms_Å": ["Mg 0.00 0.00 0.00", "C 2.22 0.00 0.00", "C 0.00 0.00 -2.22", "C 0.00 0.00 2.22", "C 0.00 -2.22 0.00", "C 0.00 2.22 0.00", "C -2.22 0.00 0.00"]}, "Bader_charges_and_volumes_in_PBEsol": "Mg +1.66 e and 4.5 Å³; the perfect host's C -1.66 e and 11.8 Å³; the perfect host's Ti +1.66 e and 8.0 Å³", "elastic_dipole_eV": {"PBEsol": [4.5, 4.5, 4.5, 0.0, 0.0, 0.0], "r²SCAN": [4.4, 4.4, 4.4, 0.0, 0.0, 0.0], "RPBE": [4.5, 4.5, 4.5, 0.0, 0.0, 0.0]}, "relaxation_volume_Å3": {"PBEsol": 2.7, "r²SCAN": 2.7, "RPBE": 3.0}, "slopes_of_the_formation_energy": {"meV_per_%_of_biaxial_strain": {"(0 0 1)": {"PBEsol": -69, "r²SCAN": -66, "RPBE": -67}}, "meV_per_%_of_strain_under_uniaxial_stress": {"[1 0 0]": {"PBEsol": -28, "r²SCAN": -26, "RPBE": -27}}}, "agreement_of_the_methods": "Each of the defect's volumes and slopes has 3 methods. Of the 3 that aren't close to zero, they agree on every sign, and their range is a median 7% of the largest size. With PBEsol in VASP at 600 eV, on the same lattice, elastic constants and k-points, the relaxation volume of the defect is 2.7 Å³ against 2.7, which differs by 0% of the host's volume per atom. Its dipole's components change by up to 0.0 eV and its principal values by 0.0, of at most 4.5.", "series_in_PBEsol": {"hydrostatic_pressure": {"volume_change_%": [-1.5, 0.0, 1.5], "pressure_GPa": [4.15, 0.0, -3.89], "defect": {"change_in_formation_energy_meV": [66, 0, -68], "mean_distance_from_Mg_to_its_6_nearest_C_Å": [2.203, 2.217, 2.23]}}, "biaxial_strain_on_(0 0 1)": {"strain_%": [-2.0, -1.0, 0.0, 1.0, 2.0], "stress_GPa": [-14.02, -6.61, 0.0, 5.9, 11.16], "volume_change_per_unit_strain": 1.55, "defect": {"change_in_formation_energy_meV": [123, 66, 0, -73, -151], "mean_distance_from_Mg_to_its_6_nearest_C_Å": [2.189, 2.203, 2.217, 2.231, 2.245]}}, "uniaxial_stress_along_[1 0 0]": {"strain_%": [-1.0, 0.0, 1.0], "stress_GPa": [-5.38, 0.0, 4.84], "volume_change_per_unit_strain": 0.64, "defect": {"change_in_formation_energy_meV": [27, 0, -30], "mean_distance_from_Mg_to_its_6_nearest_C_Å": [2.211, 2.217, 2.222]}}}, "run_times": ["PBEsol relaxation, in our DFT code (128 atoms): 76 s on 32 vCPUs (Intel Xeon).", "PBEsol relaxation and search for lower states of the perfect supercell, in our DFT code (128 atoms): 54 s on 32 vCPUs (AMD EPYC).", "PBEsol relaxation and search for lower states, in our DFT code (128 atoms): 118 s on 32 vCPUs (AMD EPYC).", "PBEsol relaxations and searches for lower states under strain of the perfect supercell, in our DFT code, 3 runs (128 atoms): 163 to 793 s each on 32 vCPUs (AMD EPYC).", "PBEsol relaxations and searches for lower states under strain, in our DFT code, 3 runs (128 atoms): 484 to 1,790 s each on 32 vCPUs (AMD EPYC, Intel Xeon).", "r²SCAN relaxation and search for lower states of the perfect supercell, in our DFT code (128 atoms): 128 s on 32 vCPUs (AMD EPYC).", "r²SCAN relaxation and search for lower states, in our DFT code (128 atoms): 247 s on 32 vCPUs (AMD EPYC).", "RPBE relaxation and search for lower states of the perfect supercell, in our DFT code (128 atoms): 79 s on 32 vCPUs (AMD EPYC).", "RPBE relaxation and search for lower states, in our DFT code (128 atoms): 142 s on 32 vCPUs (AMD EPYC)."]}